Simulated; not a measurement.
{"subject": "Diffusion of one Ag adatom on Pt(111) under 1.5% of biaxial tension", "series": ["Adatoms on Pt(111) under 1.5% of biaxial tension, in which the adatom changes", "Ag adatoms on Pt(111), under strain, in which the biaxial strain changes"], "substrate": "The cell has Pt₆₄ and one adatom, in 11.25 × 11.25 Å at 60°, and is 22.3 Å high. It was cut from the fcc crystal (a = 3.918 Å in PBEsol), with close-packed rows along x, and its lowest 32 atoms are held. The clean slab was relaxed in each semilocal method, also from one random shake, which found nothing lower by over 0.02 eV. No other reconstruction was tried, whatever the real face does.", "method": {"PBEsol": "Plane-wave PAW in the DFT code, with a cutoff of 420 eV (the middle of a smooth one), 3 × 3 k-points centred on Γ, Gaussian smearing of 0.15 eV extrapolated to zero, and a dipole correction. Sites and saddles were run without spin, unless a test of each found a lower magnetic state. Each site and saddle is converged to 0.03 eV/Å on DFT's own forces, and each saddle's DFT curvature along its path is negative or nearly zero, unless a doubt says otherwise. Forces had an SCF tolerance of 1e-6 eV an atom, which is looser than the default. Each energy had the default, and the program's search for lower electronic states. In a magnetic slab that search keeps the order of the slab's moments.", "r²SCAN+rVV10": "Converged in the same way at its own lattice constant (+0.2%), with a cutoff of 570 eV. Its points began at PBEsol's, and it had no search of its own for other sites or paths.", "RPBE": "Converged in the same way at its own lattice constant (+1.9%), with a cutoff of 420 eV. Its points began at PBEsol's, and it had no search of its own for other sites or paths.", "search": "The learned potential PET-MAD-S v1.6.0 and then PET-OMAD-S v1.0.0, corrected to this case's 9 PBEsol points, proposed the structures. From 6 unlike places it found 2 sites and traced 2 paths between sites, and 4 exchanges with one surface atom, of which DFT followed the lowest if it came within about 0.6 eV of the hops. Every energy here is DFT's, but which sites a saddle joins, and the stability of each point in other directions, rest on that corrected potential. An exchange that DFT didn't follow can still end far below the adatom's lowest site.", "left_out": "The energies have no zero-point or thermal part, and no spin–orbit coupling. The cell is neutral, and the surface has no defects but those named."}, "known_errors": ["No measurement on a strained, capped, alloyed or partly covered metal was compared. Against 87 measured barriers on flat faces, mostly of metals, r²SCAN+rVV10's median error is 26% (0.08 eV), more often too high than too low, which misses our mark of 20%. Between cases that share an adatom or a substrate and differ by over 0.1 eV, it has the right order in 169 of 186 pairs, with a mean error of 47% of the mean difference. The measurements have errors too, and those of different laboratories sometimes differ severalfold. On the 67 that all three have, the median errors are 25% in r²SCAN+rVV10, 26% in PBEsol and 19% in RPBE.", "Against 26 measured adsorption energies of metal atoms, nearly all on metals, r²SCAN+rVV10's median error is 26% (0.53 eV; always guessing the measured median gives 15%), and it binds too strongly in 21. That misses our mark of 10%.", "A harder search from other starts, begun on another potential, was made for 24 random cases of this sort. It changed none of 31 barriers by over 0.03 eV, and 2 more had a value in only one of the searches. Rearranged structures are only met by chance, and it met one over 0.1 eV below the usual search's lowest in 1 of those cases. In one its lowest site was 1.6 eV (20%) higher.", "In 15 random cases on flat metals, two more layers with a finer k-mesh and more vacuum changed barriers by a mean of 0.01 eV (2% of their mean size) and at most 0.03 eV, and adsorption energies by a mean of 0.04 eV (1% or less of their mean size) and at most 0.14 eV. In 1 case the larger cell gave no barrier. In one more the two cells' lowest sites were unlike structures, 2.8 eV apart.", "In 11 random cases on flat metals, a wider cell changed barriers by a mean of 0.01 eV (3% of their mean size) and at most 0.07 eV, and adsorption energies by a mean of 0.04 eV (1% of their mean size) and at most 0.11 eV. In one more the two cells' lowest sites were unlike structures, 1.1 eV apart."], "meanings": "An adsorption energy is from the clean slab and the free atom, and is negative where the atom binds. A barrier for hopping is the highest saddle on the lowest route that was found from the adatom's lowest site to a copy of it, less that site's energy. A structure counts as rearranged, and not as a site, if an atom of the slab has left its place, or if the adatom lies over 2 Å below where it would touch the slab from above (by covalent radii).", "doubts": ["Some of these results are doubtful; see the notes after them."], "energies_eV": {"barrier for hopping, in the easiest direction": {"PBEsol": 0.143, "r²SCAN+rVV10": 0.136, "RPBE": 0.108}, "adsorption energy": {"PBEsol": -2.957, "r²SCAN+rVV10": -3.085, "RPBE": -2.161}}, "agreement_between_methods": ["The barrier for hopping spans 0.035 eV among these 3 methods, or 27% of their mean size.", "The adsorption energy spans 0.924 eV among these 3 methods, or 34% of their mean size.", "They agree on the sign of each energy that more than one of them gives."], "rates_per_second": {"about": "At 25, 100, 250 and 400 °C, for crossing one copy of that saddle from the site that its barrier counts from, by transition-state theory with no tunnelling or recrossing. Every method takes PBEsol's prefactors, which treat the adatom alone, on a held slab, as a quantum harmonic oscillator. The prefactors haven't been checked against measurements, and an error of 0.1 eV in a barrier changes a rate 49-fold at 25 °C and 5.6-fold at 400 °C.", "hopping, in the easiest direction": {"prefactor": "1.7e12, 1.7e12, 1.7e12, 1.7e12 (from vibrations of 2.1, 2.2 and 4.4 THz at the site, and 2.8 and 4.4 THz across the saddle)", "note": "The barrier is under 3 kT from 250 °C in RPBE, and from 400 °C in PBEsol and r²SCAN+rVV10. The motion is then no longer by separate hops, and the rate is only a scale.", "PBEsol": "6.4e9, 1.9e10, 7.0e10, 1.4e11", "r²SCAN+rVV10": "8.4e9, 2.4e10, 8.1e10, 1.6e11", "RPBE": "2.5e10, 5.8e10, 1.5e11, 2.6e11", "fastest_over_slowest": "3.9, 3, 2.2, 1.8"}}, "routes_in_PBEsol": {"barrier for hopping, in the easiest direction": "Routes of this height span the whole plane. On the corrected potential one of them has 2 moves, of 1.6 and 1.6 Å, and advances by (2.8, 0.0) Å."}, "sites_and_saddles_in_PBEsol": {"lowest site": {"place": "an fcc hollow (above no atom of the second layer)", "nearest_neighbours_A": "3 Pt at 2.68", "height_over_the_clean_slab's_outermost_atom_A": 2.08, "most_displaced_atom_of_the_slab": "Pt, by 0.07 Å", "adatom's_Bader_charge_e": 0.27, "adatom's_Hirshfeld_moment_muB": 0.0, "change_in_the_work_function_eV": -0.64, "atoms_around_the_adatom_A": "Ag 0.00 0.00 0.00; Pt 0.00 1.69 -2.07; Pt -1.47 -0.85 -2.07; Pt 1.47 -0.85 -2.07; Pt 2.82 1.63 -2.07; Pt -2.82 1.63 -2.07; Pt 0.00 -3.26 -2.07"}, "saddle of the hop": {"energy_over_the_lowest_site_eV": 0.143, "place": "a bridge", "nearest_neighbours_A": "2 Pt at 2.62, 1 Pt at 3.14", "height_over_the_clean_slab's_outermost_atom_A": 2.12, "most_displaced_atom_of_the_slab": "Pt, by 0.11 Å", "adatom's_Bader_charge_e": 0.28, "adatom's_Hirshfeld_moment_muB": 0.0, "change_in_the_work_function_eV": -0.64, "adatom's_rough_share_of_the_motion_along_the_path": 0.97, "atoms_around_the_adatom_A": "Ag 0.00 0.00 0.00; Pt 0.80 1.28 -2.14; Pt -0.71 -1.34 -2.14; Pt -2.04 1.18 -2.08; Pt 2.15 -1.24 -2.08; Pt -0.65 3.65 -2.12; Pt -3.49 -1.26 -2.12"}, "other site 1": {"energy_over_the_lowest_site_eV": 0.055, "place": "an hcp hollow (above an atom of the second layer)", "nearest_neighbours_A": "3 Pt at 2.69", "height_over_the_clean_slab's_outermost_atom_A": 2.11, "most_displaced_atom_of_the_slab": "Pt, by 0.06 Å", "adatom's_Bader_charge_e": 0.28, "adatom's_Hirshfeld_moment_muB": 0.0, "change_in_the_work_function_eV": -0.63, "atoms_around_the_adatom_A": "Ag 0.00 0.00 0.00; Pt 1.45 0.84 -2.10; Pt 0.00 -1.68 -2.10; Pt -1.46 0.84 -2.10; Pt 2.82 -1.63 -2.11; Pt -2.82 -1.63 -2.11; Pt 0.00 3.26 -2.11"}}, "clean_surface": {"work_function_eV": {"PBEsol": 5.78, "r²SCAN+rVV10": 5.76, "RPBE": 5.51}, "top_layer's_d_band_centre_from_the_Fermi_level_eV": {"PBEsol": {"Pt": -2.26}}, "largest_Hirshfeld_moment_of_an_atom_muB": {"PBEsol": 0.0, "r²SCAN+rVV10": 0.37, "RPBE": 0.0}}, "free_atom": {"moment_muB": {"PBEsol": 1.0, "r²SCAN+rVV10": 1.0, "RPBE": 1.0}}, "notes_on_the_results": {"doubts": ["For the clean slab, the program warned in RPBE that it couldn't rule out a lower magnetic state.", "The clean slab is magnetic in r²SCAN+rVV10 (up to 0.37 μB on an atom), but not in PBEsol and RPBE. That magnetism may be an error of the functional, which its values then carry."]}, "run_times": ["r²SCAN+rVV10 relaxation of a bulk metal in the DFT code (1 atoms): 10 s on 8 vCPUs (AMD EPYC).", "r²SCAN+rVV10 relaxation of a clean slab (64 atoms): 1,357 s on 16 vCPUs (AMD EPYC).", "PBEsol relaxation of a bulk metal in the DFT code (1 atoms): 7 s on 8 vCPUs (AMD EPYC).", "PBEsol relaxation of a clean slab, 2 runs (64 atoms): 146 to 614 s each on 16 vCPUs (Intel Xeon).", "search for sites and paths on the learned potential PET-MAD-S v1.6.0 (65 atoms): 142 s on 8 vCPUs (Intel Xeon).", "PBEsol single points that steer the search in the DFT code, 2 runs (65 atoms): 9 to 16 s each on one H100.", "search for sites and paths on the learned potential PET-OMAD-S v1.0.0, corrected to the DFT points so far, 2 runs (65 atoms): 98 to 185 s each on 8 vCPUs (AMD EPYC).", "PBEsol points that settle a minimum, and its search for lower states, in the DFT code, 2 runs (65 atoms): 35 to 45 s each on one H100.", "PBEsol points that settle a saddle, and its search for lower states, in the DFT code (65 atoms): 60 s on one H100.", "PBEsol single point of a clean slab, with the search for lower states, in the DFT code (64 atoms): 325 s on 16 vCPUs (Intel Xeon).", "PBEsol states of a free atom in the DFT code (1 atoms): 9 s on 8 vCPUs (AMD EPYC).", "PBEsol single points for the adatom's vibrations in the DFT code, 2 runs (65 atoms): 21 to 27 s each on one H100.", "r²SCAN+rVV10 single point of a clean slab, with the search for lower states, in the DFT code (64 atoms): 622 s on 16 vCPUs (Intel Xeon).", "r²SCAN+rVV10 states of a free atom in the DFT code (1 atoms): 38 s on 8 vCPUs (AMD EPYC).", "r²SCAN+rVV10 points that settle a minimum, and its search for lower states, in the DFT code, 2 runs (65 atoms): 43 to 51 s each on one H100.", "r²SCAN+rVV10 points that settle a saddle, and its search for lower states, in the DFT code (65 atoms): 43 s on one H100.", "RPBE relaxation of a bulk metal in the DFT code (1 atoms): 8 s on 8 vCPUs (AMD EPYC).", "RPBE relaxation of a clean slab, 2 runs (64 atoms): 55 to 2,091 s each on 16 vCPUs (AMD EPYC, Intel Xeon).", "RPBE single point of a clean slab, with the search for lower states, in the DFT code (64 atoms): 738 s on 16 vCPUs (AMD EPYC).", "RPBE states of a free atom in the DFT code (1 atoms): 10 s on 8 vCPUs (AMD EPYC).", "RPBE points that settle a minimum, and its search for lower states, in the DFT code, 2 runs (65 atoms): 31 to 55 s each on one H100.", "RPBE points that settle a saddle, and its search for lower states, in the DFT code (65 atoms): 32 s on one H100."]}